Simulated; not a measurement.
{"formula": "RbH2SeI", "space_group": "Pmma", "property": "electric field gradients and quadrupole couplings", "method": {"name": "r²SCAN+rVV10", "program": "dft", "known_error": "In our tests on 74 crystals, 83 quadrupole couplings of various elements lay typically 10% from the measured ones, and within 25% four times in five, though small ones can be far off."}, "notes": ["The gradients are for atoms at rest. Vzz is the tensor's principal value of largest size. A coupling is the size of eQVzz/h, for the isotope's tabulated quadrupole moment Q (Stone, IAEA, INDC(NDS)-0833, 2021).", "Spin–orbit coupling is left out, which can move the gradients at and beside I. In our tests it moved some heavy elements' by next to nothing, and Bi's in Bi₂Se₃ by over half.", "Our tests had no ²H.", "The remaining notes are on the crystal's structure and ground state.", "The gap in r²SCAN+rVV10 is typically 20 to 30% too narrow, by our tests.", "With spin–orbit coupling a gap in r²SCAN+rVV10 is usually too narrow, so it needn't be nearer the real one than the gap without."], "caution": "The crystal's structure or ground state is in some doubt; see the notes after the results.", "structure": {"cell": {"a": 9.832, "b": 5.41, "c": 5.874}, "sites": [["Rb", "2a", 0, 0, 0], ["H", "4k", 0.25, 0.1976, 0.3616], ["Se", "2e", 0.25, 0, 0.5369], ["I", "2f", 0.25, 0.5, -0.0125]], "relaxed_in": "r²SCAN+rVV10", "starting_structure": "a calculated one, made by putting other elements into a structure from the Materials Project or the Crystallography Open Database and relaxing it with the learned potential PET-OMat"}, "values": {"sites": {"Rb": {"Vzz_1e21_V_per_m2": 3.42, "asymmetry": 0.26, "isotope": "87Rb", "quadrupole_coupling_size_MHz": 11.0, "highest_NQR_line_MHz": 5.58}, "H": {"Vzz_1e21_V_per_m2": 1.47, "asymmetry": 0.15, "isotope": "2H", "quadrupole_coupling_size_MHz": 0.102, "highest_NQR_line_MHz": 0.08}, "Se": {"Vzz_1e21_V_per_m2": -45.4, "asymmetry": 0.54}, "I": {"Vzz_1e21_V_per_m2": -4.31, "asymmetry": 0.59, "Vzz_axis": "along a", "isotope": "127I", "quadrupole_coupling_size_MHz": 71.7, "highest_NQR_line_MHz": 20.3}}}, "ground_state": {"method": "r²SCAN+rVV10", "program": "dft", "energy_above_hull_meV_per_atom": 35, "magnetic_order": "none"}, "notes_on_the_results": {"notes": ["By Löwdin's projections, I's p orbital along the axis of Vzz holds 1.93 electrons, and the two across it 1.89 each on average. These counts move charge from anions to cations, so they compare only between sites with like neighbours, and to about 0.03 electron. In our tests an imbalance of under 0.2 electron followed the gradient poorly.", "The remaining notes are on the crystal's structure and ground state.", "The crystal's relaxation moved far from the starting structure."]}, "run_times": {"this_property": ["r²SCAN+rVV10 single point with electric field gradients (10 atoms, 120 k-points): 33 s on 4 vCPUs (Intel Xeon).", "r²SCAN+rVV10 single point (10 atoms, 120 k-points): 37 s on 4 vCPUs (Intel Xeon).", "Together these used 4.7 vCPU-minutes."]}}